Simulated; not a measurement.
{"formula": "AgZnGaSe3", "space_group": "Cm", "property": "lattice thermal conductivity", "of": {"temperature_K": 300}, "method": {"name": "the phonons' Boltzmann equation with three-phonon, four-phonon and isotope scattering, and wave-like tunnelling between branches, on forces from r²SCAN+rVV10", "program": "The DFT code, phono3py 4.13 and FourPhonon 1.3, with our own scripts for the force constants", "known_error": "In our test of r²SCAN near 300 K on 44 crystals that are bonded in three dimensions, it lay typically 13% above single crystals' measured values and 50% above polycrystals', and one in ten was off by a factor of 2."}, "notes": ["The crystal is taken as perfectly ordered, and any mixing of its elements on one kind of site, as in a solid solution, would usually lower the conductivity, and greatly if their masses differ widely.", "The conductivity is a mean over directions, for the perfect lattice as it is at 0 K, whether or not that survives to this temperature.", "The force constants were fitted to the forces in 244 randomly displaced supercells, with Born charges found by perturbation theory with r²SCAN.", "The strongest bonds set the cubic forces' share, which says little of a loosely held atom.", "The carriers' medians are weighted by the heat that each mode carries, and that of the free path needn't be the product of the other two. These medians follow whichever modes still carry the heat, so more scattering can raise them.", "Branches are counted from the lowest at each wavevector.", "The phonons' mesh has 2,210 wavevectors, and a listed mode's share of the heat is that of all its equivalent wavevectors together. The modes nearest Γ also stand for the longer waves that the mesh misses, so their shares, and those of the lowest frequencies, depend on the mesh. The four-phonon rates are sampled at random, so the lifetime and share of a mode that is scattered mostly that way can be far off.", "Tunnelling between branches is in the conductivity, and is left out of the shares of the heat and of the medians.", "The grains' walls are taken to scatter every phonon. The values by axis within one grain have the bulk crystal's tunnelling.", "An element's sites are numbered in the order in which the structure lists them.", "Wavevectors q are in the reciprocal axes of the conventional cell.", "The remaining notes are on the crystal's structure and ground state.", "r²SCAN+rVV10 puts Cu's and Ag's filled d levels too high, so such a compound's gap is typically 0.6 to 1.1 eV too narrow, and can close."], "structure": {"cell": {"a": 13.524, "b": 3.984, "c": 5.9, "beta": 116.03}, "sites": [["Ag", "2a", 0, 0, 0], ["Zn", "2a", 0.3318, 0, 0.345], ["Ga", "2a", 0.6635, 0, 0.6589], ["Se", "2a", 0.1752, 0, 0.9169], ["Se", "2a", 0.4972, 0, 0.2873], ["Se", "2a", 0.8212, 0, 0.5713]], "relaxed_in": "r²SCAN+rVV10", "starting_structure": "a calculated one, made by putting other elements into a structure from the Materials Project or the Crystallography Open Database and relaxing it with the learned potential PET-OMat"}, "values": {"conductivity_W_per_m_K": 1.9, "conductivity_by_axis_W_per_m_K": {"a": 1.7, "b": 2.3, "c": 1.6}, "principal_conductivities_W_per_m_K": [1.6, 1.8, 2.3], "isotopically_pure_conductivity_W_per_m_K": 1.9, "conductivity_in_100_nm_grains_W_per_m_K": 1.3, "conductivity_by_axis_within_one_100_nm_grain_W_per_m_K": {"a": 1.0, "b": 1.8, "c": 0.94}, "frequency_below_which_heat_is_carried_in_100_nm_grains_cm-1": {"50%": 49, "90%": 116}, "percent_of_heat_by_the_lowest_three_branches_in_100_nm_grains": 45, "lattice_thermal_diffusivity_mm2_per_s": 1.1, "isochoric_heat_capacity_MJ_per_m3_K": 1.65, "heat_carriers": {"median_free_path_nm": 22, "median_speed_km_per_s": 1.8, "median_lifetime_ps": 12, "percent_of_heat_capacity_that_carries_half_the_heat": 0.71}, "frequency_below_which_heat_is_carried_cm-1": {"50%": 33, "90%": 96}, "percent_of_heat_by_frequency_cm-1": {"0 to 20": 31, "20 to 40": 26, "40 to 60": 14, "60 to 80": 12, "80 to 100": 7, "100 to 120": 3, "120 to 140": 1, "over 140": 5}, "percent_of_heat_by_branch": {"1": 16, "2": 30, "3": 15, "4": 12, "5": 4, "6": 7, "7 to 18": 15}, "modes_that_carry_the_most_heat": [{"branch": 2, "at": "q = (3/65, 0, 1/13)", "equivalent_wavevectors": 2, "frequency_cm-1": 11, "speed_km_per_s": 2.0, "lifetime_ps": 310, "percent_of_heat": 3.4}, {"branch": 2, "at": "q = (1/5, 0, 0)", "equivalent_wavevectors": 2, "frequency_cm-1": 14, "speed_km_per_s": 2.4, "lifetime_ps": 210, "percent_of_heat": 3.3}, {"branch": 1, "at": "q = (2/13, 0, −1/13)", "equivalent_wavevectors": 2, "frequency_cm-1": 9, "speed_km_per_s": 2.1, "lifetime_ps": 280, "percent_of_heat": 3.0}, {"branch": 3, "at": "q = (1/5, 0, 0)", "equivalent_wavevectors": 2, "frequency_cm-1": 23, "speed_km_per_s": 4.1, "lifetime_ps": 64, "percent_of_heat": 3.0}, {"branch": 2, "at": "q = (2/13, 0, −1/13)", "equivalent_wavevectors": 2, "frequency_cm-1": 10, "speed_km_per_s": 2.1, "lifetime_ps": 210, "percent_of_heat": 2.3}, {"branch": 2, "at": "q = (0, 1/17, 0)", "equivalent_wavevectors": 2, "frequency_cm-1": 12, "speed_km_per_s": 2.3, "lifetime_ps": 110, "percent_of_heat": 1.7}, {"branch": 3, "at": "q = (3/65, 0, 1/13)", "equivalent_wavevectors": 2, "frequency_cm-1": 24, "speed_km_per_s": 4.2, "lifetime_ps": 33, "percent_of_heat": 1.6}, {"branch": 1, "at": "q = (0, 1/17, 0)", "equivalent_wavevectors": 2, "frequency_cm-1": 7, "speed_km_per_s": 1.4, "lifetime_ps": 300, "percent_of_heat": 1.6}], "heat_capacity_weighted_anharmonic_linewidth_percent_of_frequency": 3.4, "cubic_forces_at_classical_thermal_displacements_percent_of_harmonic": 22, "four_phonon_percent_of_heat_carrying_phonons_scattering": 32, "tunnelling_percent_of_conductivity": 5}, "ground_state": {"method": "r²SCAN+rVV10", "program": "dft", "energy_above_hull_meV_per_atom": 21, "magnetic_order": "none"}, "notes_on_the_results": {"notes": ["The direction of the lowest principal value lies 7° from c.", "The conductivity would be 61% higher without four-phonon scattering, and 1% lower in the relaxation-time approximation.", "Our own correction for the longest sound waves, which phono3py's mesh samples poorly, gives 13% of the conductivity.", "Tunnelling isn't calculated again for the mean values without four-phonon scattering, with one isotope of each element and in grains, but is held at 0.10 W/(m K).", "By the fitted force constants, the lowest optical mode at Γ is 31 cm⁻¹, moving the atoms mostly along b, with 47% of its kinetic energy on Ag, 33% on Se (14% on Se2 and 13% on Se3) and 13% on Zn; and the lowest mode of the waves that double the cell, at the zone-boundary point q = (1, 0, 0), is 23 cm⁻¹, moving the atoms mostly along b, with 66% of its kinetic energy on Ag and 31% on Se (28% on Se2). Under 40 cm⁻¹ the fit can be off by tens of cm⁻¹, and can hide a weak instability.", "A separate calculation of its harmonic spectrum, by frozen waves, found no imaginary mode at its own wavevectors."]}, "run_times": {"this_property": ["Drawing of randomly displaced supercells: 1 s on 4 vCPUs (AMD EPYC).", "r²SCAN+rVV10 single point, 238 runs: from 9 s (18 atoms, 12 k-points) to 2.2 min (24 atoms, 18 k-points) on 4 vCPUs, summing to 1.9 h.", "r²SCAN+rVV10 single point, 10 runs: from 8 s (24 atoms, 18 k-points) to 22 s (30 atoms, 12 k-points) on 16 vCPUs, summing to 2.1 min.", "r²SCAN DFPT permittivity and Born charges with their ground state (6 atoms, 315 k-points, further k-points of its own for the field's response): 45 s on 16 vCPUs (AMD EPYC).", "phono3py and FourPhonon, phonon Boltzmann transport with three-phonon scattering and randomly sampled four-phonon processes, after a fit of force constants to given forces (6 atoms, 2,210 three-phonon q-points): 7.1 min on 16 vCPUs (Intel Xeon).", "Together these used 10 vCPU-hours."]}}